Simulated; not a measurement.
{"series": "Core levels after adsorption of SiH3(NEt2) on hydroxylated amorphous oxides", "what_changes": "the oxide", "about": "These values are gathered from the members' own records, and the series may have further members that aren't given here. A pair of members is compared in the methods that have both. The methods disagree on it if two put it in opposite orders, each by more than any stated margin, and it's otherwise too close to tell if one is within that margin. Signs are counted likewise. A percentage is null where the mean size is within the margin. Agreement between methods doesn't show that they're right.", "quantities": [{"quantity": "Si 2p3/2 binding energy from the clean face's vacuum level, in eV", "methods_and_checks": ["Plane-wave PAW DFT in VASP 6.6.1, as the difference of total energies with and without a core hole, corrected on a surface for the hole's periodic images. Each functional takes the same structure, which r²SCAN+rVV10 in our DFT code relaxed, mostly from a learned potential's proposal. Each element's binding energies are tied to one measured line, so the functionals' agreement on their size shows little, and it's their changes between members that test them. The runs have a frozen core, and on our test molecules r²SCAN's 2p shifts of Al, Si, P and S were on average 6 to 7% larger than all-electron PySCF's, by up to 0.6 eV, and some metals' were off by as large a share or more. A small shift whose initial- and final-state parts nearly cancel can be off by a larger one. A member with unlike atoms of an element gives the sort that its note names. Unless the quantity names an element, that atom can be of another element from one member to the next, as the one that binds comes first. Outside metals each face has its own zero, its vacuum level, so a change of binding energy between faces includes that of their potentials, and spectra wouldn't show it as it stands. Members can differ in their site and coverage, and their own records have the known errors."], "members": [{"member": "amorphous Al₂O₃ with 7.2 OH per nm²", "note": "2p3/2 of Si in SiH3(NEt2), bonded to 3 H and N; its sort is unchecked against measurements", "r²SCAN": 106.76, "HSE06": 106.83, "PBEsol": 106.65}, {"member": "amorphous HfO₂ with 6.7 OH per nm²", "note": "2p3/2 of Si in SiH3(NEt2), bonded to 3 H and N; its sort is unchecked against measurements", "r²SCAN": 105.71, "HSE06": 105.77, "PBEsol": 105.59}], "agreement": {"margin": 0.1, "all methods": {"on_each_member's_sign": {"agree": 2, "disagree": 0}, "on_each_pair's_order": {"agree": 1, "disagree": 0}}, "HSE06 against r²SCAN": {"on_each_member's_sign": {"agree": 2, "disagree": 0}, "on_each_pair's_order": {"agree": 1, "disagree": 0}, "mean_difference": 0.065, "mean_absolute_difference_as_percent_of_the_mean_size": 0.1, "mean_absolute_difference_in_changes_between_members_as_percent_of_their_mean_size": 1.0}, "PBEsol against r²SCAN": {"on_each_member's_sign": {"agree": 2, "disagree": 0}, "on_each_pair's_order": {"agree": 1, "disagree": 0}, "mean_difference": -0.115, "mean_absolute_difference_as_percent_of_the_mean_size": 0.1, "mean_absolute_difference_in_changes_between_members_as_percent_of_their_mean_size": 1.0}}}, {"quantity": "shift from free SiH3(NEt2)'s Si bonded to 3 H and N, in eV", "methods_and_checks": ["Plane-wave PAW DFT in VASP 6.6.1, as the difference of total energies with and without a core hole, corrected on a surface for the hole's periodic images. Each functional takes the same structure, which r²SCAN+rVV10 in our DFT code relaxed, mostly from a learned potential's proposal. Each element's binding energies are tied to one measured line, so the functionals' agreement on their size shows little, and it's their changes between members that test them. The runs have a frozen core, and on our test molecules r²SCAN's 2p shifts of Al, Si, P and S were on average 6 to 7% larger than all-electron PySCF's, by up to 0.6 eV, and some metals' were off by as large a share or more. A small shift whose initial- and final-state parts nearly cancel can be off by a larger one. A member with unlike atoms of an element gives the sort that its note names. Unless the quantity names an element, that atom can be of another element from one member to the next, as the one that binds comes first. Outside metals each face has its own zero, its vacuum level, so a change of binding energy between faces includes that of their potentials, and spectra wouldn't show it as it stands. Members can differ in their site and coverage, and their own records have the known errors."], "members": [{"member": "amorphous Al₂O₃ with 7.2 OH per nm²", "note": "2p3/2 of Si in SiH3(NEt2), bonded to 3 H and N; counted from free SiH3(NEt2)'s Si bonded to 3 H and N; its sort is unchecked against measurements", "r²SCAN": 0.22, "HSE06": 0.26, "PBEsol": 0.13}, {"member": "amorphous HfO₂ with 6.7 OH per nm²", "note": "2p3/2 of Si in SiH3(NEt2), bonded to 3 H and N; counted from free SiH3(NEt2)'s Si bonded to 3 H and N; its sort is unchecked against measurements", "r²SCAN": -0.84, "HSE06": -0.8, "PBEsol": -0.93}], "agreement": {"margin": 0.1, "all methods": {"on_each_member's_sign": {"agree": 2, "disagree": 0}, "on_each_pair's_order": {"agree": 1, "disagree": 0}}, "HSE06 against r²SCAN": {"on_each_member's_sign": {"agree": 2, "disagree": 0}, "on_each_pair's_order": {"agree": 1, "disagree": 0}, "mean_difference": 0.04, "mean_absolute_difference_as_percent_of_the_mean_size": 7.5, "mean_absolute_difference_in_changes_between_members_as_percent_of_their_mean_size": 0.0}, "PBEsol against r²SCAN": {"on_each_member's_sign": {"agree": 2, "disagree": 0}, "on_each_pair's_order": {"agree": 1, "disagree": 0}, "mean_difference": -0.09, "mean_absolute_difference_as_percent_of_the_mean_size": 17.0, "mean_absolute_difference_in_changes_between_members_as_percent_of_their_mean_size": 0.0}}}, {"quantity": "N 1s binding energy from the clean face's vacuum level, in eV", "methods_and_checks": ["Plane-wave PAW DFT in VASP 6.6.1, as the difference of total energies with and without a core hole, corrected on a surface for the hole's periodic images. Each functional takes the same structure, which r²SCAN+rVV10 in our DFT code relaxed, mostly from a learned potential's proposal. Each element's binding energies are tied to one measured line, so the functionals' agreement on their size shows little, and it's their changes between members that test them. The runs have a frozen core, and on our test molecules r²SCAN's 2p shifts of Al, Si, P and S were on average 6 to 7% larger than all-electron PySCF's, by up to 0.6 eV, and some metals' were off by as large a share or more. A small shift whose initial- and final-state parts nearly cancel can be off by a larger one. A member with unlike atoms of an element gives the sort that its note names. Unless the quantity names an element, that atom can be of another element from one member to the next, as the one that binds comes first. Outside metals each face has its own zero, its vacuum level, so a change of binding energy between faces includes that of their potentials, and spectra wouldn't show it as it stands. Members can differ in their site and coverage, and their own records have the known errors."], "members": [{"member": "amorphous Al₂O₃ with 7.2 OH per nm²", "note": "1s of N in SiH3(NEt2), bonded to 2 C and Si, and to Al of the surface; its sort is unchecked against measurements", "r²SCAN": 404.8, "HSE06": 404.9, "PBEsol": 404.89}, {"member": "amorphous HfO₂ with 6.7 OH per nm²", "note": "1s of N in SiH3(NEt2), bonded to 2 C and Si, and to Hf of the surface; its sort is unchecked against measurements", "r²SCAN": 403.53, "HSE06": 403.61, "PBEsol": 403.62}], "agreement": {"margin": 0.1, "all methods": {"on_each_member's_sign": {"agree": 2, "disagree": 0}, "on_each_pair's_order": {"agree": 1, "disagree": 0}}, "HSE06 against r²SCAN": {"on_each_member's_sign": {"agree": 2, "disagree": 0}, "on_each_pair's_order": {"agree": 1, "disagree": 0}, "mean_difference": 0.09, "mean_absolute_difference_as_percent_of_the_mean_size": 0.0, "mean_absolute_difference_in_changes_between_members_as_percent_of_their_mean_size": 1.6}, "PBEsol against r²SCAN": {"on_each_member's_sign": {"agree": 2, "disagree": 0}, "on_each_pair's_order": {"agree": 1, "disagree": 0}, "mean_difference": 0.09, "mean_absolute_difference_as_percent_of_the_mean_size": 0.0, "mean_absolute_difference_in_changes_between_members_as_percent_of_their_mean_size": 0.0}}}, {"quantity": "shift from free SiH3(NEt2)'s N bonded to 2 C and Si, in eV", "methods_and_checks": ["Plane-wave PAW DFT in VASP 6.6.1, as the difference of total energies with and without a core hole, corrected on a surface for the hole's periodic images. Each functional takes the same structure, which r²SCAN+rVV10 in our DFT code relaxed, mostly from a learned potential's proposal. Each element's binding energies are tied to one measured line, so the functionals' agreement on their size shows little, and it's their changes between members that test them. The runs have a frozen core, and on our test molecules r²SCAN's 2p shifts of Al, Si, P and S were on average 6 to 7% larger than all-electron PySCF's, by up to 0.6 eV, and some metals' were off by as large a share or more. A small shift whose initial- and final-state parts nearly cancel can be off by a larger one. A member with unlike atoms of an element gives the sort that its note names. Unless the quantity names an element, that atom can be of another element from one member to the next, as the one that binds comes first. Outside metals each face has its own zero, its vacuum level, so a change of binding energy between faces includes that of their potentials, and spectra wouldn't show it as it stands. Members can differ in their site and coverage, and their own records have the known errors."], "members": [{"member": "amorphous Al₂O₃ with 7.2 OH per nm²", "note": "1s of N in SiH3(NEt2), bonded to 2 C and Si, and to Al of the surface; counted from free SiH3(NEt2)'s N bonded to 2 C and Si; its sort is unchecked against measurements", "r²SCAN": 0.84, "HSE06": 0.92, "PBEsol": 0.76}, {"member": "amorphous HfO₂ with 6.7 OH per nm²", "note": "1s of N in SiH3(NEt2), bonded to 2 C and Si, and to Hf of the surface; counted from free SiH3(NEt2)'s N bonded to 2 C and Si; its sort is unchecked against measurements", "r²SCAN": -0.43, "HSE06": -0.37, "PBEsol": -0.51}], "agreement": {"margin": 0.1, "all methods": {"on_each_member's_sign": {"agree": 2, "disagree": 0}, "on_each_pair's_order": {"agree": 1, "disagree": 0}}, "HSE06 against r²SCAN": {"on_each_member's_sign": {"agree": 2, "disagree": 0}, "on_each_pair's_order": {"agree": 1, "disagree": 0}, "mean_difference": 0.07, "mean_absolute_difference_as_percent_of_the_mean_size": 11.0, "mean_absolute_difference_in_changes_between_members_as_percent_of_their_mean_size": 1.6}, "PBEsol against r²SCAN": {"on_each_member's_sign": {"agree": 2, "disagree": 0}, "on_each_pair's_order": {"agree": 1, "disagree": 0}, "mean_difference": -0.08, "mean_absolute_difference_as_percent_of_the_mean_size": 12.6, "mean_absolute_difference_in_changes_between_members_as_percent_of_their_mean_size": 0.0}}}, {"quantity": "C 1s binding energy from the clean face's vacuum level, in eV", "methods_and_checks": ["Plane-wave PAW DFT in VASP 6.6.1, as the difference of total energies with and without a core hole, corrected on a surface for the hole's periodic images. Each functional takes the same structure, which r²SCAN+rVV10 in our DFT code relaxed, mostly from a learned potential's proposal. Each element's binding energies are tied to one measured line, so the functionals' agreement on their size shows little, and it's their changes between members that test them. The runs have a frozen core, and on our test molecules r²SCAN's 2p shifts of Al, Si, P and S were on average 6 to 7% larger than all-electron PySCF's, by up to 0.6 eV, and some metals' were off by as large a share or more. A small shift whose initial- and final-state parts nearly cancel can be off by a larger one. A member with unlike atoms of an element gives the sort that its note names. Unless the quantity names an element, that atom can be of another element from one member to the next, as the one that binds comes first. Outside metals each face has its own zero, its vacuum level, so a change of binding energy between faces includes that of their potentials, and spectra wouldn't show it as it stands. Members can differ in their site and coverage, and their own records have the known errors."], "members": [{"member": "amorphous Al₂O₃ with 7.2 OH per nm²", "note": "1s of C in SiH3(NEt2), bonded to 2 H, N and C; its sort is unchecked against measurements", "r²SCAN": 291.15, "HSE06": 291.23, "PBEsol": 291.1}, {"member": "amorphous HfO₂ with 6.7 OH per nm²", "note": "1s of C in SiH3(NEt2), bonded to 2 H, N and C; its sort is unchecked against measurements", "r²SCAN": 290.4, "HSE06": 290.46, "PBEsol": 290.34}], "agreement": {"margin": 0.1, "all methods": {"on_each_member's_sign": {"agree": 2, "disagree": 0}, "on_each_pair's_order": {"agree": 1, "disagree": 0}}, "HSE06 against r²SCAN": {"on_each_member's_sign": {"agree": 2, "disagree": 0}, "on_each_pair's_order": {"agree": 1, "disagree": 0}, "mean_difference": 0.07, "mean_absolute_difference_as_percent_of_the_mean_size": 0.0, "mean_absolute_difference_in_changes_between_members_as_percent_of_their_mean_size": 2.7}, "PBEsol against r²SCAN": {"on_each_member's_sign": {"agree": 2, "disagree": 0}, "on_each_pair's_order": {"agree": 1, "disagree": 0}, "mean_difference": -0.055, "mean_absolute_difference_as_percent_of_the_mean_size": 0.0, "mean_absolute_difference_in_changes_between_members_as_percent_of_their_mean_size": 1.3}}}, {"quantity": "shift from free SiH3(NEt2)'s C bonded to 2 H, N and C, in eV", "methods_and_checks": ["Plane-wave PAW DFT in VASP 6.6.1, as the difference of total energies with and without a core hole, corrected on a surface for the hole's periodic images. Each functional takes the same structure, which r²SCAN+rVV10 in our DFT code relaxed, mostly from a learned potential's proposal. Each element's binding energies are tied to one measured line, so the functionals' agreement on their size shows little, and it's their changes between members that test them. The runs have a frozen core, and on our test molecules r²SCAN's 2p shifts of Al, Si, P and S were on average 6 to 7% larger than all-electron PySCF's, by up to 0.6 eV, and some metals' were off by as large a share or more. A small shift whose initial- and final-state parts nearly cancel can be off by a larger one. A member with unlike atoms of an element gives the sort that its note names. Unless the quantity names an element, that atom can be of another element from one member to the next, as the one that binds comes first. Outside metals each face has its own zero, its vacuum level, so a change of binding energy between faces includes that of their potentials, and spectra wouldn't show it as it stands. Members can differ in their site and coverage, and their own records have the known errors."], "members": [{"member": "amorphous Al₂O₃ with 7.2 OH per nm²", "note": "1s of C in SiH3(NEt2), bonded to 2 H, N and C; counted from free SiH3(NEt2)'s C bonded to 2 H, N and C; its sort is unchecked against measurements", "r²SCAN": -0.24, "HSE06": -0.19, "PBEsol": -0.32}, {"member": "amorphous HfO₂ with 6.7 OH per nm²", "note": "1s of C in SiH3(NEt2), bonded to 2 H, N and C; counted from free SiH3(NEt2)'s C bonded to 2 H, N and C; its sort is unchecked against measurements", "r²SCAN": -1.0, "HSE06": -0.96, "PBEsol": -1.08}], "agreement": {"margin": 0.1, "all methods": {"on_each_member's_sign": {"agree": 2, "disagree": 0}, "on_each_pair's_order": {"agree": 1, "disagree": 0}}, "HSE06 against r²SCAN": {"on_each_member's_sign": {"agree": 2, "disagree": 0}, "on_each_pair's_order": {"agree": 1, "disagree": 0}, "mean_difference": 0.045, "mean_absolute_difference_as_percent_of_the_mean_size": 7.3, "mean_absolute_difference_in_changes_between_members_as_percent_of_their_mean_size": 1.3}, "PBEsol against r²SCAN": {"on_each_member's_sign": {"agree": 2, "disagree": 0}, "on_each_pair's_order": {"agree": 1, "disagree": 0}, "mean_difference": -0.08, "mean_absolute_difference_as_percent_of_the_mean_size": 12.9, "mean_absolute_difference_in_changes_between_members_as_percent_of_their_mean_size": 0.0}}}, {"quantity": "shift from free SiH3(NEt2)'s C bonded to 3 H and C, in eV", "methods_and_checks": ["Plane-wave PAW DFT in VASP 6.6.1, as the difference of total energies with and without a core hole, corrected on a surface for the hole's periodic images. Each functional takes the same structure, which r²SCAN+rVV10 in our DFT code relaxed, mostly from a learned potential's proposal. Each element's binding energies are tied to one measured line, so the functionals' agreement on their size shows little, and it's their changes between members that test them. The runs have a frozen core, and on our test molecules r²SCAN's 2p shifts of Al, Si, P and S were on average 6 to 7% larger than all-electron PySCF's, by up to 0.6 eV, and some metals' were off by as large a share or more. A small shift whose initial- and final-state parts nearly cancel can be off by a larger one. A member with unlike atoms of an element gives the sort that its note names. Unless the quantity names an element, that atom can be of another element from one member to the next, as the one that binds comes first. Outside metals each face has its own zero, its vacuum level, so a change of binding energy between faces includes that of their potentials, and spectra wouldn't show it as it stands. Members can differ in their site and coverage, and their own records have the known errors."], "members": [{"member": "amorphous Al₂O₃ with 7.2 OH per nm²", "note": "1s of C in SiH3(NEt2), bonded to 3 H and C; counted from free SiH3(NEt2)'s C bonded to 3 H and C; its sort is unchecked against measurements", "r²SCAN": -0.29, "HSE06": -0.27, "PBEsol": -0.38}, {"member": "amorphous HfO₂ with 6.7 OH per nm²", "note": "1s of C in SiH3(NEt2), bonded to 3 H and C; counted from free SiH3(NEt2)'s C bonded to 3 H and C; its sort is unchecked against measurements", "r²SCAN": -1.04, "HSE06": -1.02, "PBEsol": -1.14}], "agreement": {"margin": 0.1, "all methods": {"on_each_member's_sign": {"agree": 2, "disagree": 0}, "on_each_pair's_order": {"agree": 1, "disagree": 0}}, "HSE06 against r²SCAN": {"on_each_member's_sign": {"agree": 2, "disagree": 0}, "on_each_pair's_order": {"agree": 1, "disagree": 0}, "mean_difference": 0.02, "mean_absolute_difference_as_percent_of_the_mean_size": 3.0, "mean_absolute_difference_in_changes_between_members_as_percent_of_their_mean_size": 0.0}, "PBEsol against r²SCAN": {"on_each_member's_sign": {"agree": 2, "disagree": 0}, "on_each_pair's_order": {"agree": 1, "disagree": 0}, "mean_difference": -0.095, "mean_absolute_difference_as_percent_of_the_mean_size": 14.3, "mean_absolute_difference_in_changes_between_members_as_percent_of_their_mean_size": 1.3}}}, {"quantity": "shift from the substrate's own line, of a surface atom that the species has changed, in eV", "methods_and_checks": ["Plane-wave PAW DFT in VASP 6.6.1, as the difference of total energies with and without a core hole, corrected on a surface for the hole's periodic images. Each functional takes the same structure, which r²SCAN+rVV10 in our DFT code relaxed, mostly from a learned potential's proposal. Each element's binding energies are tied to one measured line, so the functionals' agreement on their size shows little, and it's their changes between members that test them. The runs have a frozen core, and on our test molecules r²SCAN's 2p shifts of Al, Si, P and S were on average 6 to 7% larger than all-electron PySCF's, by up to 0.6 eV, and some metals' were off by as large a share or more. A small shift whose initial- and final-state parts nearly cancel can be off by a larger one. A member with unlike atoms of an element gives the sort that its note names. Unless the quantity names an element, that atom can be of another element from one member to the next, as the one that binds comes first. Outside metals each face has its own zero, its vacuum level, so a change of binding energy between faces includes that of their potentials, and spectra wouldn't show it as it stands. Members can differ in their site and coverage, and their own records have the known errors."], "members": [{"member": "amorphous Al₂O₃ with 7.2 OH per nm²", "note": "2p3/2 of surface Al bonded to 5 O, and to N of the species; its sort is unchecked against measurements", "r²SCAN": 0.68, "HSE06": 0.7, "PBEsol": 0.64}, {"member": "amorphous HfO₂ with 6.7 OH per nm²", "note": "4f7/2 of surface Hf bonded to 6 O, and to N of the species; its sort is unchecked against measurements", "r²SCAN": 0.31, "HSE06": 0.34, "PBEsol": 0.28}], "agreement": {"margin": 0.1, "all methods": {"on_each_member's_sign": {"agree": 2, "disagree": 0}, "on_each_pair's_order": {"agree": 1, "disagree": 0}}, "HSE06 against r²SCAN": {"on_each_member's_sign": {"agree": 2, "disagree": 0}, "on_each_pair's_order": {"agree": 1, "disagree": 0}, "mean_difference": 0.025, "mean_absolute_difference_as_percent_of_the_mean_size": 5.1, "mean_absolute_difference_in_changes_between_members_as_percent_of_their_mean_size": 2.7}, "PBEsol against r²SCAN": {"on_each_member's_sign": {"agree": 2, "disagree": 0}, "on_each_pair's_order": {"agree": 1, "disagree": 0}, "mean_difference": -0.035, "mean_absolute_difference_as_percent_of_the_mean_size": 7.1, "mean_absolute_difference_in_changes_between_members_as_percent_of_their_mean_size": 2.7}}}]}